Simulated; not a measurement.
{"formula": "FeAsO4", "space_group": "I-4", "property": "relaxed structure and formation energy", "method": {"name": "r²SCAN+U (U = 2.5 eV on Fe)", "program": "dft", "known_error": "On oxides and halides with a U in our tests, it missed measured formation enthalpies by 0.03 eV per atom and volumes by 1% on average. Its competing phases and elements may have used any of our builds. Put on one zero, their energies agreed within 0.13 meV per atom in nine of ten, but about one magnetic run in fifty ended in another state."}, "notes": ["The hull is built from a list of measured and predicted phases of these elements, in the same method. Most of those were relaxed by a learned potential and then loosely by DFT, which in a few left the potential's cell as it was.", "The energies of the metals with a U, and of O₂, F₂ and Cl₂, each have a shift that is fitted to measured formation enthalpies.", "The formation energy is relative to Fe's fitted energy, black As (not its usual form) and O₂'s fitted energy.", "Its gap is called direct or indirect in the zone of the magnetic cell, which is twice as large as the crystal's primitive cell and folds its bands.", "In our tests on oxides, the gap in r²SCAN with a U missed measured ones by 0.5 eV on average, and was about as often too wide as too narrow.", "r²SCAN+U can choose the wrong magnetic order, or give one to a crystal that really has none."], "caution": "Some of these results are doubtful; see the notes after them.", "structure": {"cell": {"a": 5.233, "c": 7.803}, "sites": [["Fe", "2a", 0, 0, 0], ["As", "2c", 0, 0.5, 0.25], ["O", "8g", 0.1341, 0.2696, 0.1294]], "relaxed_in": "r²SCAN+U (U = 2.5 eV on Fe)", "before_relaxation": {"source": "a calculated one from the Alexandria database", "space_group": "I-4", "cell": {"a": 5.527, "c": 7.094}, "sites": [["Fe", "2a", 0, 0, 0], ["As", "2c", 0, 0.5, 0.25], ["O", "8g", 0.1337, 0.2742, 0.1211]]}}, "values": {"formation_energy_eV_per_atom": -1.496, "energy_above_hull_meV_per_atom": 46, "band_gap_eV": 3.36, "gap_is_direct": false, "least_direct_gap_eV": 3.49, "density_g_per_cm3": 3.03, "volume_Å3_per_atom": 17.81, "magnetic_order": "antiferromagnetic", "kind_of_order_is_decided_in_this_method": true, "net_moment_μB_per_formula_unit": 0.0, "dimensions_of_bonding": 3, "is_polar": false, "nearest_neighbours_Å": {"As–O": 1.68, "Fe–O": 1.87}, "neighbours": {"Fe": "4 O at 1.87 Å [FeO₄ tetrahedron, angles 107 to 115°]", "As": "4 O at 1.68 Å [AsO₄ tetrahedron]", "O": "1 As at 1.68 Å and 1 Fe at 1.87 Å (As–O–Fe 133°)"}, "lowest_mixture_of_other_formulas": [{"formula": "Fe4O3(AsO4)2", "space_group": "P-1", "share_of_atoms": 0.708, "formation_energy_eV_per_atom": -1.589, "structure_is_from": "the Materials Project"}, {"formula": "As2O5", "space_group": "P2_12_12_1", "share_of_atoms": 0.292, "formation_energy_eV_per_atom": -1.315, "structure_is_from": "the Materials Project"}], "energy_above_that_mixture_meV_per_atom": 13}, "measured": ["Measured on FeAsO4 (monoclinic, P21/c): density 4.32 g/cm³ (single crystal, specific gravity).", "Measured on FeAsO4 (P21/c): formation enthalpy -899 kJ/mol, or -1.553 eV/atom (298.15 K, calorimetry).", "Measured on FeAsO4 (P21/c): formation enthalpy -899 kJ/mol (298.15 K, calorimetry).", "Measured on FeAsO4 (P21/c): volume 12.36 Å³/atom (diffraction)."], "notes_on_the_results": {"notes": ["DFT reaches this structure both by itself and after a learned potential has taken the relaxation's first steps. No distortion of lower symmetry was looked for, except any that an order of spins or orbitals brings, so the crystal may be unstable against one.", "Through its 4 O, Fe shares corners with 4 As. Through its 4 O, As shares corners with 4 Fe.", "The crystal lies 46 meV per atom above another structure of this formula, one from our own calculations in space group Pbcn. That structure has a formation energy of −1.542 eV per atom and 9.9 Å³ per atom, and is listed with 24 atoms in its primitive cell. On its own mesh of k-points, that structure's gap is 2.5 eV in r²SCAN+U (a full calculation may find another magnetic order, and a gap that differs by about 1 eV).", "Another structure of this formula, a measured one (COD 1544550) in space group P2_1/c, lies 44 meV per atom below the crystal.", "Occupations of the d shells' natural orbitals, out of 1 for each spin, with U = 2.5 eV on Fe: Fe, majority 0.99 × 5 and minority 0.21, 0.19 × 2, 0.13, 0.09."]}, "run_times": {"relaxation_and_ground_state": ["The learned potential PET-OMat, first guess at the structure, which DFT may not use (6 atoms): 10 s on 4 vCPUs (AMD EPYC).", "r²SCAN+U single point, 13 runs (spin-polarised): from 6 s (6 atoms, 75 k-points) to 16 s (6 atoms, 400 k-points) on 4 vCPUs (AMD EPYC), summing to 2.1 min.", "r²SCAN+U single point, 4 runs (12 atoms, spin-polarised): from 7 s (64 k-points, light settings) to 10 s (180 k-points, light settings) on 16 vCPUs (AMD EPYC), summing to 34 s.", "r²SCAN+U relaxation, 3 runs (6 atoms, spin-polarised): from 8 s (4×4×4 k-mesh, 2 steps) to 13 s (75 k-points, 6 steps) on 4 vCPUs (AMD EPYC), summing to 32 s.", "r²SCAN+U relaxation, 2 runs (12 atoms, spin-polarised): 8 s (45 k-points, 2 steps) and 12 s (48 k-points, 7 steps) on 16 vCPUs (AMD EPYC).", "r²SCAN+U single point (6 atoms, 72 k-points, light settings): 4 s on 4 vCPUs (AMD EPYC).", "r²SCAN+U single point with band energies, 2 runs (12 atoms, 200 k-points, spin-polarised): 9 s (bands at 6 k-points) and 13 s (bands at 47 k-points) on 16 vCPUs (AMD EPYC).", "Together these used 32 vCPU-minutes."]}}